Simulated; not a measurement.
{"formula": "WMoCr2", "space_group": "P4/mmm", "property": "relaxed structure and formation energy", "method": {"name": "r²SCAN", "program": "dft", "known_error": "On magnetic metals in our tests, it missed measured formation enthalpies by 0.08 eV per atom and volumes by 2% on average. Its competing phases and elements may have used any of our builds. Put on one zero, their energies agreed within 0.13 meV per atom in nine of ten, but about one magnetic run in fifty ended in another state."}, "notes": ["A learned potential took the relaxation's first steps, and DFT finished it. No distortion of lower symmetry was looked for, except any that an order of spins or orbitals brings, so the crystal may be unstable against one.", "The values with spin–orbit coupling rest on a further run, with no atom moved and the spins started along c. All the others leave it out.", "The hull is built from a list of measured and predicted phases of these elements, in the same method. Most of those were relaxed by a learned potential and then loosely by DFT, which in a few left the potential's cell as it was.", "In our tests the cohesive energies of 22 transition metals missed by 0.4 eV per atom on average, and a compound carries its elements' errors in proportion.", "The states at the Fermi level are averaged over about 0.1 eV.", "The formation energy is relative to bcc W, bcc Mo and antiferromagnetic bcc Cr.", "r²SCAN puts the magnetic metals Cr, Fe and Co too low in energy beside many of their compounds, so one that has been made can seem unstable, most of all where that element is among its competing phases. In our tests, the formation energies of CoSb, Co₂P, Zr₂Co, HfCo₂, FeGe, FeSi and Cr₃Si lay about 0.1 to 0.2 eV per atom above measured ones, but those of Pt's alloys with Cr or Fe (CrPt₃, FePt, FePt₃ and Fe₃Pt) lay about as far below."], "caution": "Some of these results are doubtful; see the notes after them.", "values": {"formation_energy_eV_per_atom": 0.164, "energy_above_hull_meV_per_atom": 168, "cohesive_energy_eV_per_atom": 4.98, "band_gap_eV": 0.0, "states_at_fermi_level_per_eV_per_atom": 0.46, "unenhanced_sommerfeld_coefficient_mJ_per_K2_per_mol_of_atoms": 1.08, "density_g_per_cm3": 11.69, "volume_Å3_per_atom": 13.63, "magnetic_order": "ferrimagnetic", "kind_of_order_is_decided_in_this_method": false, "net_moment_μB_per_formula_unit": 0.27, "formation_energy_with_spin_orbit_eV_per_atom": 0.167, "band_gap_with_spin_orbit_eV": 0.0, "states_at_fermi_level_with_spin_orbit_per_eV_per_atom": 0.45, "dimensions_of_bonding": 3, "is_polar": false, "nearest_neighbours_Å": {"Mo–Cr": 2.61, "W–Cr": 2.61}, "neighbours": {"W": "8 Cr at 2.61 Å, 2 W at 3.01 Å and 4 Mo at 3.01 Å", "Mo": "8 Cr at 2.61 Å, 2 Mo at 3.01 Å and 4 W at 3.01 Å", "Cr": "4 W at 2.61 Å, 4 Mo at 2.61 Å and 6 Cr at 3.01 Å"}, "lowest_mixture_of_other_formulas": [{"formula": "WMo", "space_group": "Pm-3m", "share_of_atoms": 0.5, "formation_energy_eV_per_atom": -0.008, "structure_is_from": "OQMD"}, {"formula": "Cr", "share_of_atoms": 0.5}], "energy_above_that_mixture_meV_per_atom": 168}, "structure": {"cell": {"a": 4.257, "c": 3.008}, "sites": [["W", "1a", 0, 0, 0], ["Mo", "1c", 0.5, 0.5, 0], ["Cr", "2e", 0, 0.5, 0.5]], "relaxed_in": "r²SCAN", "before_relaxation": {"source": "a calculated one from the Alexandria database", "space_group": "P4/mmm", "cell": {"a": 4.275, "c": 3.028}, "sites": [["W", "1a", 0, 0, 0], ["Mo", "1c", 0.5, 0.5, 0], ["Cr", "2e", 0, 0.5, 0.5]]}}, "notes_on_the_results": {"notes": ["Another order lies about as low in the rougher runs, and the net moment is small, so the kind of order isn't decided.", "Another structure of this formula, one built by analogy with a form of V₂WMo, in space group Fm-3m, lies 2 meV per atom above the crystal, which counts as a tie, and has nearly the same volume.", "DFT often gives a metal weak moments that the real one lacks, so this one's may not be real."]}, "run_times": {"relaxation_and_ground_state": ["The learned potential PET-OMat, first guess at the structure, which DFT may not use (4 atoms): 8 s on 4 vCPUs (Intel Xeon).", "r²SCAN single point, 3 runs (4 atoms, spin-polarised): from 10 s (160 k-points) to 15 s (504 k-points, light settings) on 4 vCPUs (Intel Xeon), summing to 39 s.", "r²SCAN relaxation, 3 runs (4 atoms, spin-polarised): from 17 s (648 k-points, 5 steps) to 19 s (588 k-points, 7 steps) on 4 vCPUs (Intel Xeon), summing to 53 s.", "r²SCAN relaxation, 3 runs (4 atoms, 3,630 k-points): from 11 s (6 steps) to 21 s (spin-polarised, 5 steps) on 16 vCPUs, summing to 47 s.", "r²SCAN single point, 18 runs (light settings): from 5 s (4 atoms, 512 k-points) to 18 s (8 atoms, 256 k-points, spin-polarised) on 4 vCPUs (Intel Xeon), summing to 3.1 min.", "r²SCAN single point with band energies (4 atoms, 3,630 k-points, bands at 354 k-points, spin-polarised): 20 s on 16 vCPUs (Intel Xeon).", "r²SCAN single point with density of states (4 atoms, 2,662 k-points, spin-polarised): 29 s on 4 vCPUs (Intel Xeon).", "r²SCAN+SOC single point with density of states (4 atoms, 2,662 k-points): 38 s on 16 vCPUs (Intel Xeon).", "Together these used 49 vCPU-minutes."]}}